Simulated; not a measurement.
{"formula": "MgNi2Ga2", "space_group": "P4/mbm", "property": "relaxed structure and formation energy", "method": {"name": "r²SCAN", "program": "dft", "known_error": "On alloys and other crystals with few anions or none in our tests, it missed measured formation enthalpies by 0.05 eV per atom and volumes by 1.5% on average. Its competing phases and elements may have used any of our builds. Put on one zero, their energies agreed within 0.13 meV per atom in nine of ten, but about one magnetic run in fifty ended in another state."}, "notes": ["A learned potential took the relaxation's first steps, and DFT finished it. No distortion of lower symmetry was looked for, except any that an order of spins or orbitals brings, so the crystal may be unstable against one.", "The hull is built from a list of measured and predicted phases of these elements, in the same method. Most of those were relaxed by a learned potential and then loosely by DFT, which in a few left the potential's cell as it was.", "In our tests the cohesive energies of 22 transition metals missed by 0.4 eV per atom on average, and a compound carries its elements' errors in proportion.", "The states at the Fermi level are averaged over about 0.1 eV.", "The formation energy is relative to hcp Mg, ferromagnetic fcc Ni and α-Ga."], "values": {"formation_energy_eV_per_atom": -0.321, "energy_above_hull_meV_per_atom": 70, "cohesive_energy_eV_per_atom": 3.66, "band_gap_eV": 0.0, "states_at_fermi_level_per_eV_per_atom": 0.29, "unenhanced_sommerfeld_coefficient_mJ_per_K2_per_mol_of_atoms": 0.69, "density_g_per_cm3": 6.94, "volume_Å3_per_atom": 13.46, "magnetic_order": "none", "dimensions_of_bonding": 3, "is_polar": false, "nearest_neighbours_Å": {"Ni–Ga": 2.43, "Mg–Ga": 2.72}, "neighbours": {"Mg": "4 Ga at 2.72 Å, 2 Mg at 2.77 Å and 8 Ni at 2.95 Å", "Ni": "6 Ga (2 at 2.43 and 4 at 2.51 Å), 2 Ni at 2.77 Å and 4 Mg at 2.95 Å", "Ga": "6 Ni (2 at 2.43 and 4 at 2.51 Å), 3 Ga (1 at 2.61 and 2 at 2.77 Å) and 2 Mg at 2.72 Å"}, "lowest_mixture_of_other_formulas": [{"formula": "MgNiGa", "space_group": "Cmcm", "share_of_atoms": 0.6, "formation_energy_eV_per_atom": -0.383, "structure_is_from": "our own calculations"}, {"formula": "NiGa", "space_group": "P6/mmm", "share_of_atoms": 0.4, "formation_energy_eV_per_atom": -0.402, "structure_is_by_analogy": true}], "energy_above_that_mixture_meV_per_atom": 70}, "structure": {"cell": {"a": 6.965, "c": 2.775}, "sites": [["Mg", "2a", 0, 0, 0], ["Ni", "4h", 0.1653, 0.6653, 0.5], ["Ga", "4g", 0.3674, 0.8674, 0]], "relaxed_in": "r²SCAN", "before_relaxation": {"source": "a calculated one from the Alexandria database", "space_group": "P4/mbm", "cell": {"a": 7.055, "c": 2.801}, "sites": [["Mg", "2a", 0, 0, 0], ["Ni", "4h", 0.166, 0.666, 0.5], ["Ga", "4g", 0.3675, 0.8675, 0]]}}, "notes_on_the_results": {"notes": ["The NiGa in the mixture lies 41 meV per atom below a measured form, which is in space group Pm-3m (COD 1523760).", "No lower state came from starting with parallel spins."]}, "run_times": {"relaxation_and_ground_state": ["The learned potential PET-OMat, first guess at the structure, which DFT may not use (10 atoms): 10 s on 4 vCPUs (AMD EPYC).", "r²SCAN single point, 5 runs (10 atoms): from 7 s (252 k-points, light settings) to 30 s (252 k-points, spin-polarised, light settings) on 4 vCPUs (Intel Xeon), summing to 90 s.", "r²SCAN relaxation (10 atoms, 288 k-points, 5 steps): 35 s on 4 vCPUs (Intel Xeon).", "r²SCAN single point with band energies (10 atoms, 350 k-points, bands at 178 k-points): 15 s on 16 vCPUs (Intel Xeon).", "Together these used 13 vCPU-minutes."]}}